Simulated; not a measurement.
{"material": "amorphous Fe₅₃Co₃₁B₁₆", "nominal_atomic_percent": {"B": 16.0, "Co": 31.0, "Fe": 53.0}, "how_its_cells_were_made": "The learned potential PET-OMat-S 1.0 cooled 4 melts of about 100 atoms (starting temperature 2600 to 2800 K) at 72 to 76 K/ps, with its pressure corrected to DFT's, to 45% of their starting temperature, and then to 300 K in a few ps. VASP, in r²SCAN at one k-point, with collinear spin from a ferromagnetic start, then relaxed each glass's atoms and volume at 0 K. So fast a quench leaves more disorder than a real glass has, and the composition may really crystallise or unmix.", "cell": "Number 4 of 4. One cell's values scatter about the glass's.", "atoms_in_the_cell": {"B": 16, "Co": 32, "Fe": 54}, "structure": {"method": "A learned potential's quench, relaxed in r²SCAN by VASP.", "cubic_cell_side_angstrom": 10.27, "positions_angstrom": {"B": [[9.88, 10.03, 2.06], [9.04, 8.74, 6.86], [7.06, 4.78, 3.8], [7.55, 3.23, 1.2], [1.1, 7.33, 0.03], [8.04, 1.36, 7.57], [3.55, 6.88, 7.67], [4.22, 3.24, 1.4], [9.1, 6.33, 0.86], [2.02, 9.17, 4.43], [8.46, 7.88, 10.26], [3.09, 5.85, 3.44], [4.88, 3.57, 8.57], [4.0, 7.84, 9.26], [5.93, 10.23, 0.49], [6.7, 6.46, 7.99]], "Co": [[6.49, 0.07, 8.8], [9.88, 6.5, 9.36], [1.15, 2.6, 7.35], [0.5, 1.6, 2.39], [7.96, 7.7, 1.96], [10.11, 8.33, 0.98], [7.93, 9.79, 0.73], [7.11, 5.17, 5.87], [8.08, 2.73, 3.2], [8.8, 4.14, 10.02], [7.39, 7.45, 6.28], [6.05, 8.26, 10.21], [4.38, 1.69, 2.7], [2.24, 8.96, 10.26], [7.24, 9.9, 6.69], [7.38, 6.16, 9.95], [0.85, 2.77, 0.14], [0.75, 8.82, 6.04], [4.67, 10.25, 6.69], [4.24, 9.94, 1.58], [9.95, 3.78, 2.2], [5.89, 3.81, 2.48], [8.33, 9.06, 4.82], [7.88, 8.07, 8.44], [8.3, 0.35, 3.07], [5.15, 6.21, 6.61], [4.02, 7.68, 1.01], [4.34, 1.82, 5.3], [7.62, 6.75, 3.99], [4.95, 6.0, 9.14], [2.53, 3.21, 5.68], [5.73, 8.41, 5.0]], "Fe": [[4.98, 1.88, 10.1], [8.88, 10.17, 8.9], [5.92, 6.41, 1.76], [8.79, 3.3, 6.92], [9.01, 4.52, 4.58], [0.95, 5.17, 0.77], [0.21, 0.26, 4.31], [8.79, 5.7, 7.52], [2.7, 8.78, 7.91], [0.63, 4.5, 8.6], [6.13, 8.95, 2.68], [1.54, 7.04, 4.46], [1.38, 4.63, 3.75], [3.57, 1.97, 7.94], [3.67, 5.29, 1.53], [0.66, 4.73, 6.15], [7.95, 5.07, 2.0], [3.97, 10.04, 4.15], [3.09, 5.64, 5.51], [0.27, 8.55, 8.5], [1.86, 9.6, 2.35], [1.54, 0.54, 8.46], [0.23, 2.54, 4.97], [0.46, 0.27, 0.25], [6.24, 0.53, 4.51], [9.59, 6.89, 5.48], [5.26, 5.95, 4.18], [9.66, 2.13, 8.8], [3.41, 8.19, 5.8], [4.79, 3.92, 6.36], [3.13, 3.77, 9.88], [1.88, 7.06, 1.96], [6.54, 1.42, 1.79], [2.74, 1.31, 0.68], [6.72, 4.38, 8.13], [8.23, 1.53, 5.33], [9.93, 6.2, 2.82], [2.99, 4.68, 7.7], [2.2, 3.27, 1.99], [6.31, 3.07, 4.75], [3.77, 7.79, 3.4], [3.87, 3.85, 3.76], [6.05, 1.98, 7.22], [5.88, 4.19, 0.2], [4.22, 10.01, 9.36], [2.22, 0.53, 6.02], [1.41, 6.73, 7.19], [2.31, 1.67, 3.84], [10.11, 8.42, 3.44], [7.32, 2.21, 9.44], [8.93, 1.72, 0.95], [5.43, 8.27, 7.74], [2.51, 6.34, 9.51], [9.88, 0.55, 6.77]]}}, "density": {"method": "The volume that VASP's r²SCAN gave after the learned potential's quench.", "known_error": "Against 31 measured amorphous metals it was 3% high on average, and its root-mean-square error in a change was 9%.", "g_per_cm3": 7.78}}